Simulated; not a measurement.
{"formula": "Bi2MnS4", "space_group": "Fd-3m", "property": "electric field gradients and quadrupole couplings", "method": {"name": "r²SCAN+rVV10", "program": "dft", "known_error": "In our tests on 74 crystals, none a known magnet or with a U, 83 quadrupole couplings lay typically 10% from the measured ones, but small ones can be far off, and in four salts with nearly degenerate d orbitals Fe's Mössbauer splittings were mostly 1.6 to 3 times too large."}, "notes": ["The gradients are for atoms at rest. Vzz is the tensor's principal value of largest size. A coupling is the size of eQVzz/h, for the isotope's tabulated quadrupole moment Q (Stone, IAEA, INDC(NDS)-0833, 2021, and for Bi arXiv:2503.19488). The gradients are calculated with harder PAW data than usual, which can change the gradients at elements other than Bi by about a tenth.", "Spin–orbit coupling is left out, which can move the gradients at and beside Bi. In our tests it moved some heavy elements' by next to nothing, and Bi's in Bi₂Se₃ by over half.", "The gradients are those of the magnetic state, whose order, uneven filling of the orbitals or slight distortion can give a site a gradient or an asymmetry that the structure's symmetry forbids. Where it makes a site's atoms differ, the largest is given. An NQR line leaves out the hyperfine field of that order, which would split it.", "The remaining notes are on the crystal's structure and ground state.", "Without spin–orbit coupling, the gap in r²SCAN+rVV10 of a compound of Pb, Bi or Po can be far wider than the real one, as it is in PbTe and Bi₂Te₃.", "With spin–orbit coupling a gap in r²SCAN+rVV10 is usually too narrow, so it needn't be nearer the real one than the gap without.", "r²SCAN+rVV10 can choose the wrong magnetic order, or give one to a crystal that really has none."], "caution": "The crystal's structure or ground state is in some doubt; see the notes after the results.", "values": {"sites": {"Bi": {"Vzz_1e21_V_per_m2": -4.39, "asymmetry": 0.0, "Vzz_axis": "along ⟨111⟩", "isotope": "209Bi", "quadrupole_coupling_size_MHz": 44.8, "highest_NQR_line_MHz": 7.47}, "Mn": {"Vzz_1e21_V_per_m2": 0.0}, "S": {"Vzz_1e21_V_per_m2": 2.93, "asymmetry": 0.0, "isotope": "33S", "quadrupole_coupling_size_MHz": 4.91, "highest_NQR_line_MHz": 2.46}}}, "structure": {"origin_choice": 2, "cell": {"a": 11.227}, "sites": [["Bi", "16c", 0, 0, 0], ["Mn", "8b", 0.375, 0.375, 0.375], ["S", "32e", 0.2505, 0.2505, 0.2505]], "relaxed_in": "r²SCAN+rVV10", "starting_structure": "a calculated one from the Alexandria database"}, "ground_state": {"method": "r²SCAN+rVV10", "program": "dft", "energy_above_hull_meV_per_atom": 49, "magnetic_order": "antiferromagnetic"}, "notes_on_the_results": {"notes": ["Among the atoms of Bi, Vzz lies along 4 different directions.", "By Löwdin's projections, Bi's p orbital along the axis of Vzz holds 0.73 electrons, and the two across it 0.71 each on average. These counts move charge from anions to cations, so they compare only between sites with like neighbours, and to about 0.03 electron. In our tests an imbalance of under 0.2 electron followed the gradient poorly.", "The remaining notes are on the crystal's structure and ground state.", "Another structure of this formula, one built by analogy with a form of MnSb₂S₄, in space group C2/m, lies 49 meV per atom below the crystal."]}, "run_times": {"this_property": ["r²SCAN+rVV10 single point with electric field gradients (14 atoms, 5×5×5 k-mesh, spin-polarised, 800 eV cutoff): 2.3 min on 4 vCPUs (AMD EPYC).", "r²SCAN+rVV10 single point (14 atoms, 5×5×5 k-mesh, spin-polarised): 60 s on 4 vCPUs (AMD EPYC).", "Together these used 13 vCPU-minutes."]}}